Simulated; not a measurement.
{"material": "amorphous Hf₆₈Zr₃₂ oxynitride with 41% N", "family": "amorphous high-κ oxides", "design": {"base": "Hf", "second": "Zr", "second_percent": 32, "third": null, "third_percent": 0, "fourth": null, "fourth_percent": 0, "nitrogen": 41}, "nominal_atomic_percent": {"Hf": 25.57, "N": 25.59, "O": 36.82, "Zr": 12.03}, "method": "One cell of this glass, which learned potentials quenched from the melt and DFT then relaxed. One cell's values scatter about the glass's. Springs kept the hot anions from pairing. So fast a quench leaves more disorder than a real glass has, and the composition may really crystallise or unmix. VASP then calculated the cells in r²SCAN+rVV10 at one k-point, without spin. A cell counts as relaxed if no force is over 0.15 eV/Å. A learned potential proposes how the ions follow a strain or a field, and directions in which it slides are pinned. That can leave one cell's modulus a fifth too high. The moduli are Voigt's averages, an upper bound. Neighbours are counted within 1.32 times the cation's usual distance to its three nearest anions, and their means are over the cations. The mean bond length averages each kind of bond's median. The formation energy is from the elements' crystals and molecules, whose runs had their own cutoff and k-meshes, with no correction. The electrons' responses are plain r²SCAN's. The spectrum is of independent electrons on a finer mesh, with the empty bands raised by HSE06's shift. Tauc's line is fitted where α is 30,000 to 200,000 per cm, and no gap is given where it ends well below the cells' lowest transitions. The index is at 633 nm, from ε∞ in a finite field, with that spectrum's dispersion.", "check_against_measurements": {"summary": "Against measurements on dense films and bulk glasses of oxides and oxynitrides, this method's mean error, and its root-mean-square error in a change, were: density 1% low and 5% (45 cases); Young's modulus 18% low and 21% (29 cases); index 1% high and 3% (34 cases); dielectric constant κ 3% low and 37% (76 cases); Tauc gap 13% low and 23% (31 cases, and 1 with no value). Over amorphous materials of all sorts, they were 1% high and 2% for 50 bond lengths, and 1% high and 13% for 53 coordination numbers. No formation energy or thermal conductivity was compared.", "properties": {"density": {"bar": "met", "least_change_taken_as_resolved": "12%"}, "Young's modulus": {"bar": "missed, with an error in a change of 21% (23% among films), against a bar of 11% and 64% for predicting no change", "least_change_taken_as_resolved": "26%"}, "refractive index": {"bar": "missed, with an error in a change of 4.1% among films, against a bar of 3.5% and 19% for predicting no change", "least_change_taken_as_resolved": "7%"}, "dielectric constant κ": {"bar": "missed, with an error in a change of 37% (45% among films), against a bar of 15% and 90% for predicting no change", "least_change_taken_as_resolved": "57%"}, "Tauc gap": {"bar": "missed, with an error in a change of 23%, against a bar of 9% and 39% for predicting no change", "least_change_taken_as_resolved": "26%"}, "mean bond length": {"bar": "missed, with an error in a change of 2.7% among films, against a bar of 2% and 22% for predicting no change", "least_change_taken_as_resolved": "4%"}, "mean coordination number": {"bar": "missed, with an error in a change of 13% (15% among films), against a bar of 10% and 69% for predicting no change", "least_change_taken_as_resolved": "17%"}}}, "known_limit": "In the comparison with measurements, five of nine films with much La or Zr had a calculated κ of 1.6 to 1.8 times the measured one, though two of LaLuO₃ had a third too little. So a rise in κ that comes from adding either may not be real.", "atoms_in_the_cell": {"Hf": 24, "N": 24, "O": 36, "Zr": 12}, "density_g_per_cm3": 8.293, "youngs_modulus_gpa": 168.942, "mean_coordination": 5.972, "mean_bond_length_angstrom": 2.132, "formation_energy_ev_per_atom": -2.87, "static_dielectric_constant": 22.393, "refractive_index": 2.408, "tauc_gap_ev": 3.454, "bulk_modulus_gpa": 144.928, "shear_modulus_gpa": 64.693, "electronic_dielectric_constant": 5.46, "hse06_gap_between_levels_at_gamma_ev": 3.33, "failures": [], "structure_from_the_learned_potential": {"cubic_cell_side_angstrom": 10.796, "positions_angstrom": {"Hf": [[0.173, 0.031, 3.279], [4.224, 6.948, 8.486], [3.818, 6.897, 5.345], [4.553, 0.897, 5.612], [6.569, 4.063, 8.863], [7.285, 6.128, 5.424], [6.84, 0.863, 8.663], [2.088, 4.465, 7.838], [9.068, 8.242, 3.806], [6.107, 9.576, 3.9], [9.905, 0.242, 6.707], [6.926, 8.805, 7.074], [9.724, 9.059, 9.132], [3.812, 1.833, 8.482], [7.646, 2.873, 6.28], [2.381, 9.791, 8.116], [5.06, 9.561, 10.308], [0.887, 8.259, 5.859], [0.518, 3.34, 1.829], [5.206, 3.856, 3.065], [7.161, 7.033, 10.017], [6.021, 6.93, 2.238], [8.36, 10.077, 1.267], [1.004, 5.973, 10.64]], "N": [[6.923, 0.099, 10.578], [8.847, 4.6, 6.118], [7.439, 8.68, 2.583], [5.9, 8.214, 8.796], [10.485, 9.719, 4.94], [3.098, 2.898, 6.771], [10.496, 6.734, 6.181], [10.37, 10.456, 10.5], [7.65, 8.228, 5.265], [5.343, 2.624, 9.817], [1.807, 10.201, 2.288], [4.227, 2.72, 1.626], [5.655, 2.043, 7.05], [3.716, 4.895, 4.385], [8.292, 10.321, 7.797], [10.106, 9.11, 2.2], [6.488, 4.767, 6.977], [6.514, 2.994, 4.568], [7.059, 3.207, 1.704], [3.603, 5.574, 7.014], [4.515, 5.518, 1.759], [0.426, 9.469, 7.605], [8.186, 5.119, 9.579], [2.045, 4.572, 1.071]], "O": [[0.87, 4.181, 6.144], [6.32, 5.596, 3.832], [9.565, 3.563, 3.08], [5.956, 10.217, 5.869], [5.362, 5.586, 9.649], [7.939, 2.536, 8.356], [3.095, 0.19, 6.687], [4.918, 0.022, 8.665], [1.508, 1.791, 0.973], [8.905, 1.521, 5.371], [8.436, 7.453, 8.148], [2.875, 8.151, 6.82], [6.859, 0.468, 2.634], [8.907, 6.275, 3.848], [5.632, 7.955, 0.555], [2.296, 0.613, 9.305], [4.89, 7.93, 3.728], [0.315, 5.069, 8.831], [4.363, 0.079, 0.93], [8.369, 8.523, 10.61], [2.757, 5.866, 9.517], [10.71, 1.512, 7.975], [3.31, 8.634, 9.525], [2.633, 3.254, 9.397], [3.908, 2.313, 4.244], [10.343, 5.308, 1.115], [1.133, 4.63, 3.519], [5.579, 7.22, 6.367], [0.21, 7.739, 9.992], [10.044, 2.88, 0.217], [9.394, 0.861, 2.334], [1.276, 1.903, 3.572], [1.816, 7.262, 1.292], [2.052, 7.275, 4.371], [4.402, 10.702, 3.786], [7.47, 6.111, 1.115]], "Zr": [[10.301, 5.155, 4.779], [3.892, 4.232, 0.14], [8.032, 2.193, 3.271], [3.134, 0.964, 2.356], [2.16, 3.322, 4.816], [4.8, 3.96, 6.11], [5.89, 1.644, 0.864], [0.837, 9.054, 0.944], [9.489, 5.674, 7.811], [8.584, 4.432, 0.758], [2.62, 5.892, 2.601], [0.407, 1.442, 9.99]]}}, "structure_relaxed_by_dft": {"cubic_cell_side_angstrom": 10.8, "positions_angstrom": {"Hf": [[0.165, 0.029, 3.286], [4.228, 6.947, 8.481], [3.817, 6.89, 5.359], [4.54, 0.859, 5.641], [6.583, 4.076, 8.868], [7.281, 6.111, 5.43], [6.844, 0.85, 8.649], [2.084, 4.462, 7.842], [9.073, 8.227, 3.82], [6.108, 9.568, 3.913], [9.921, 0.223, 6.693], [6.93, 8.801, 7.076], [9.707, 9.09, 9.144], [3.776, 1.815, 8.493], [7.685, 2.868, 6.278], [2.365, 9.763, 8.134], [5.059, 9.563, 10.303], [0.886, 8.254, 5.86], [0.532, 3.35, 1.813], [5.223, 3.867, 3.079], [7.16, 7.044, 10.021], [6.017, 6.941, 2.229], [8.354, 10.09, 1.273], [1.011, 5.995, 10.627]], "N": [[6.902, 0.095, 10.566], [8.857, 4.611, 6.141], [7.449, 8.694, 2.589], [5.9, 8.22, 8.797], [10.468, 9.703, 4.946], [3.07, 2.896, 6.803], [10.467, 6.745, 6.148], [10.353, 10.479, 10.512], [7.601, 8.21, 5.238], [5.318, 2.648, 9.82], [1.8, 10.204, 2.284], [4.231, 2.714, 1.66], [5.653, 2.039, 7.036], [3.714, 4.898, 4.39], [8.301, 10.325, 7.798], [10.102, 9.127, 2.213], [6.485, 4.76, 6.977], [6.577, 3.046, 4.561], [7.064, 3.199, 1.688], [3.617, 5.552, 7.01], [4.522, 5.517, 1.755], [0.414, 9.448, 7.599], [8.189, 5.137, 9.589], [2.052, 4.588, 1.062]], "O": [[0.876, 4.193, 6.138], [6.308, 5.624, 3.833], [9.576, 3.574, 3.057], [5.976, 10.229, 5.883], [5.372, 5.597, 9.656], [7.924, 2.53, 8.361], [3.068, 0.187, 6.719], [4.921, 0.022, 8.659], [1.517, 1.803, 0.97], [8.936, 1.523, 5.361], [8.417, 7.473, 8.151], [2.873, 8.135, 6.838], [6.871, 0.476, 2.619], [8.906, 6.259, 3.842], [5.635, 7.966, 0.553], [2.294, 0.588, 9.321], [4.884, 7.943, 3.728], [0.319, 5.087, 8.828], [4.352, 0.073, 0.922], [8.362, 8.543, 10.619], [2.758, 5.859, 9.506], [10.733, 1.494, 7.959], [3.316, 8.624, 9.536], [2.611, 3.242, 9.416], [3.994, 2.372, 4.35], [10.374, 5.313, 1.11], [1.145, 4.602, 3.511], [5.573, 7.219, 6.392], [0.2, 7.757, 9.977], [10.06, 2.897, 0.203], [9.414, 0.873, 2.321], [1.314, 1.859, 3.597], [1.803, 7.268, 1.291], [2.046, 7.272, 4.379], [4.404, 10.727, 3.794], [7.477, 6.126, 1.124]], "Zr": [[10.3, 5.126, 4.762], [3.901, 4.234, 0.126], [8.042, 2.191, 3.249], [3.147, 0.935, 2.346], [2.167, 3.311, 4.829], [4.802, 3.915, 6.108], [5.878, 1.65, 0.845], [0.818, 9.057, 0.943], [9.508, 5.715, 7.812], [8.598, 4.457, 0.777], [2.626, 5.903, 2.597], [0.415, 1.459, 9.987]]}}, "run_times": ["melt and quench on the learned potential PET-MAD-S 1.6 (with VASP's single points, to correct its pressure), 6 runs (96 to 101 atoms): 6,349 to 12,218 s each on 4 vCPUs (AMD EPYC).", "r²SCAN+rVV10 relaxation in VASP, 6 runs (96 to 101 atoms): 492 to 2,614 s each on 16 vCPUs (AMD EPYC).", "r²SCAN response to a field in VASP, 4 runs (96 to 101 atoms): 979 to 2,492 s each on 16 vCPUs (AMD EPYC, Intel Xeon).", "r²SCAN+rVV10 force constants in VASP, 4 runs (96 to 101 atoms): 543 to 999 s each on 16 vCPUs (AMD EPYC, Intel Xeon).", "r²SCAN+rVV10 elastic constants in VASP, 6 runs (96 to 101 atoms): 887 to 1,796 s each on 16 vCPUs (AMD EPYC, Intel Xeon).", "HSE06 levels in VASP, 4 runs (96 to 101 atoms): 209 to 447 s each on 16 vCPUs (AMD EPYC, Intel Xeon).", "r²SCAN optical spectrum in VASP, 4 runs (96 to 101 atoms): 619 to 1,171 s each on 16 vCPUs (AMD EPYC, Intel Xeon)."]}